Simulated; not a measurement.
{"material": "amorphous SiO₂/largely crystalline HfO₂ with an oxide layer of 50% La and 50% Na", "family": "dipole layers between amorphous silica and largely crystalline hafnia", "design": {"dopant": "Na", "codopant": "La", "share": 50}, "added_cations_1e14_per_cm2": {"La": 3.63, "Na": 3.63}, "method": "Learned potentials made this structure. NEP89 quenched the two films, and PET-MAD relaxed them, and then, with every mass set to 25 u, melted the middle of the stack at 5000 K, held it at 3200 K for 4.5 ps, cooled it to 1400 K in 9 ps and then to 100 K, and relaxed it. r²SCAN at 500 eV (PAW, Γ point, dipole correction) then relaxed it for up to 12 steps, towards 0.12 eV/Å. Atoms tagged 0 stayed where the potentials put them, and those tagged 2 moved as one body. The undoped stacks' and crystalline oxides' values were calculated beforehand in the DFT code, with the same PAW files. A threshold shift is the vacuum step of a blank, which is the same stack with a layer of HfO₂, less this stack's.", "check_against_measurements": "This method missed its check: for six elements, differences between mean shifts were 0.32 V off, where 0.25 was allowed and predicting no change gives 0.44. That supports a large change's direction, and not its size. The other quantities are unchecked. No measured shift was compared for Na.", "limits": "There is no silicon channel, gate metal or fixed charge, and the layer was put at the interface by hand. The potentials have no explicit long-range electrostatics. PET-MAD's energies favour large dipoles more than r²SCAN's do, so it probably exaggerates differences between layers. The slab's free faces can set its gap. The melt's height is fixed by an assumed volume for each oxide, which the added thickness mostly repeats.", "note": "This is one small glass. Its step scatters from glass to glass by 0.6 to 1.2 V, depending on the layer, so only the mean of many is a prediction. A state's shares are as the DFT code divides it among the atoms, and another division would give other shares.", "zero_of_the_shifts": "The blank only adds HfO₂ to HfO₂, which should shift nothing, yet its vacuum step lies 0.26 ± 0.05 V from that of the stack with no layer, for an unknown cause. So the zero of these shifts is unsure by about that much, and those from the blank were mostly more negative than the measured ones.", "threshold_shift_of_all_cells_V": {"mean": -1.167, "standard_error": 0.083, "cells": 125, "mean_from_the_stack_with_no_layer": -0.897}, "r2SCAN": {"vacuum_step_hafnia_less_silica_eV": -1.251, "slab_gap_eV": 3.361, "highest_filled_state_shares": {"O": 0.95, "Si": 0.03, "Hf": 0.0, "La": 0.01, "Na": 0.02}, "lowest_empty_state_shares": {"O": 0.39, "Si": 0.0, "Hf": 0.61, "La": 0.0, "Na": 0.0}, "threshold_shift_V": 0.285, "largest_force_left_eV_per_angstrom": 1.033, "dopants": {"La": {"effective_coordination_number": 5.42, "oxygen_bond_angstrom": 2.458, "share_of_its_oxygens_on_Si": 0.79, "share_of_its_oxygens_on_Hf": 0.32}, "Na": {"effective_coordination_number": 4.22, "oxygen_bond_angstrom": 2.37, "share_of_its_oxygens_on_Si": 0.83, "share_of_its_oxygens_on_Hf": 0.17}}, "Si_O_Si_bridges": 39, "oxygens_on_one_Si": 18, "O_O_bonds": 0}, "HSE06_on_that_structure": {"vacuum_step_hafnia_less_silica_eV": -1.401, "slab_gap_eV": 4.394}, "structure_from_the_learned_potentials": {"cell_angstrom": [10.5, 10.5, 29.0], "elements": "O Si Si Si O O O Si O O O O O O O Si O O Si Si O O Si O O Si O O Si O Si O Si O Si O O O Si O O O O O Si Si O O O Si O O O O Si O O Si O O O O O Si O Si O Si Si Si O O O O Hf O O O Hf Hf O Hf O Hf Hf O O Hf O O O O Hf O O O O Hf Hf O O O Hf O O Hf O O O O Hf O Hf Hf O O Hf Hf Hf O O O O O O O O O Hf O O Hf Hf Hf Hf O O O O Hf O O O O La Na O O O Na La O O Na Na La O O O La", "tags": "0001010110010101001110110111000101111000000100001001010101111010110001011212121111122222121211121222222211212221121212112122121111212212112221111111111111111111", "positions_angstrom": [[7.743, 0.365, 5.748], [9.655, 6.299, 8.366], [7.18, 1.645, 6.623], [8.57, 6.106, 11.295], [1.966, 5.513, 5.95], [2.866, 4.028, 9.893], [10.245, 7.582, 7.581], [2.458, 9.589, 10.5], [1.476, 0.283, 11.059], [6.762, 8.245, 5.553], [7.498, 1.3, 8.201], [9.532, 0.189, 10.424], [8.402, 5.485, 7.716], [2.985, 9.906, 13.377], [0.429, 5.288, 8.288], [9.226, 3.188, 11.709], [3.124, 0.401, 6.974], [3.268, 7.054, 7.712], [2.214, 8.484, 13.097], [3.944, 4.883, 10.798], [8.558, 4.465, 11.015], [9.973, 4.476, 5.996], [3.94, 1.719, 16.137], [5.494, 0.38, 12.962], [5.882, 6.712, 7.54], [9.092, 2.15, 16.027], [3.431, 1.853, 12.429], [7.083, 10.206, 10.349], [1.796, 0.036, 7.844], [5.55, 1.588, 6.423], [4.544, 6.226, 8.298], [0.741, 8.445, 13.681], [3.195, 3.532, 8.39], [9.313, 6.715, 9.886], [3.182, 5.708, 13.575], [9.606, 6.42, 12.53], [8.29, 3.593, 15.945], [1.057, 1.199, 8.738], [6.973, 10.341, 8.75], [4.412, 6.795, 5.414], [4.245, 4.676, 7.916], [9.366, 8.758, 5.562], [4.045, 2.17, 8.499], [5.13, 4.002, 11.379], [7.913, 9.271, 6.142], [8.308, 4.665, 6.318], [7.144, 5.593, 5.515], [2.264, 9.379, 8.889], [1.825, 5.074, 14.241], [2.872, 6.86, 6.134], [5.365, 10.351, 8.392], [4.502, 6.232, 9.926], [7.734, 9.245, 7.791], [3.953, 10.052, 10.96], [6.051, 6.814, 5.929], [0.022, 2.558, 10.838], [7.751, 3.126, 6.292], [8.192, 0.36, 11.414], [3.215, 7.348, 13.701], [2.095, 8.308, 11.429], [7.194, 6.8, 11.525], [1.903, 3.441, 7.378], [5.337, 1.04, 15.739], [0.908, 4.65, 6.855], [2.987, 5.425, 11.984], [3.98, 0.344, 12.439], [0.64, 10.018, 6.873], [0.274, 8.526, 6.382], [4.538, 0.976, 7.541], [0.362, 1.114, 10.21], [1.712, 7.989, 5.744], [8.068, 1.977, 11.702], [1.01, 4.03, 19.958], [2.336, 5.798, 21.765], [10.264, 2.264, 19.46], [10.309, 2.303, 21.558], [5.924, 7.543, 19.749], [2.337, 9.298, 21.768], [5.072, 2.365, 19.392], [5.042, 5.668, 19.422], [9.195, 2.113, 17.701], [10.031, 5.829, 19.391], [3.463, 2.726, 14.976], [3.802, 9.297, 23.165], [6.467, 0.554, 22.063], [7.582, 2.305, 21.766], [5.054, 5.803, 21.581], [6.467, 7.552, 22.064], [3.769, 3.982, 19.758], [5.097, 0.551, 23.538], [9.009, 4.017, 19.423], [7.912, 4.054, 23.582], [10.007, 9.25, 19.442], [6.293, 4.091, 19.894], [8.086, 0.841, 15.95], [7.579, 9.304, 21.768], [3.374, 8.881, 18.449], [3.802, 2.297, 23.165], [9.059, 2.302, 23.146], [10.351, 7.553, 23.513], [7.911, 0.555, 23.581], [10.308, 5.802, 21.558], [3.801, 5.797, 23.163], [5.054, 9.303, 21.582], [9.838, 3.497, 13.144], [2.25, 0.335, 18.308], [2.654, 7.547, 23.582], [8.742, 9.292, 17.799], [2.654, 4.047, 23.581], [5.098, 7.549, 23.538], [1.222, 0.548, 22.046], [8.86, 7.531, 19.622], [1.954, 7.44, 17.891], [1.222, 4.047, 22.043], [3.825, 0.696, 19.499], [2.654, 0.547, 23.586], [7.708, 4.133, 17.865], [9.059, 5.801, 23.146], [2.337, 4.063, 18.38], [6.59, 2.369, 18.024], [10.352, 4.049, 23.514], [0.941, 7.495, 19.786], [10.35, 0.552, 23.514], [5.098, 4.051, 23.54], [3.476, 5.982, 18.154], [5.055, 2.304, 21.582], [6.291, 0.594, 19.895], [6.278, 5.65, 17.787], [5.008, 9.441, 19.442], [0.96, 5.53, 17.942], [2.337, 2.296, 21.768], [7.528, 7.62, 17.817], [1.222, 7.548, 22.044], [9.058, 9.302, 23.146], [7.626, 0.553, 18.12], [7.581, 5.803, 21.767], [8.809, 5.946, 17.65], [8.962, 0.565, 19.65], [7.912, 7.552, 23.58], [6.467, 4.053, 22.064], [10.307, 9.302, 21.558], [0.886, 9.386, 17.946], [0.958, 0.512, 19.961], [4.558, 5.099, 14.106], [5.366, 3.004, 13.332], [5.541, 6.262, 15.649], [10.491, 1.882, 15.32], [6.237, 9.477, 17.876], [2.788, 0.574, 16.412], [0.765, 9.817, 15.58], [6.767, 9.894, 14.721], [3.924, 2.653, 17.572], [1.31, 7.485, 16.108], [5.683, 8.156, 10.951], [9.944, 8.539, 11.78], [1.464, 2.715, 13.684], [1.349, 2.271, 18.151], [7.214, 7.794, 15.888], [8.247, 10.013, 12.752], [10.381, 6.341, 14.628]]}, "structure_after_r2SCAN": {"cell_angstrom": [10.5, 10.5, 29.0], "elements": "O Si Si Si O O O Si O O O O O O O Si O O Si Si O O Si O O Si O O Si O Si O Si O Si O O O Si O O O O O Si Si O O O Si O O O O Si O O Si O O O O O Si O Si O Si Si Si O O O O Hf O O O Hf Hf O Hf O Hf Hf O O Hf O O O O Hf O O O O Hf Hf O O O Hf O O Hf O O O O Hf O Hf Hf O O Hf Hf Hf O O O O O O O O O Hf O O Hf Hf Hf Hf O O O O Hf O O O O La Na O O O Na La O O Na Na La O O O La", "tags": "0001010110010101001110110111000101111000000100001001010101111010110001011212121111122222121211121222222211212221121212112122121111212212112221111111111111111111", "positions_angstrom": [[7.743, 0.365, 5.748], [9.655, 6.299, 8.366], [7.18, 1.645, 6.623], [8.836, 5.891, 11.525], [1.966, 5.513, 5.95], [2.908, 4.01, 9.917], [10.245, 7.582, 7.581], [2.641, 9.652, 10.463], [1.831, 0.497, 11.026], [6.762, 8.245, 5.553], [7.498, 1.3, 8.201], [9.8, 0.062, 10.399], [8.402, 5.485, 7.716], [3.143, 9.908, 13.284], [0.429, 5.288, 8.288], [9.444, 2.926, 11.862], [3.124, 0.401, 6.974], [3.268, 7.054, 7.712], [2.469, 8.447, 12.949], [4.246, 4.727, 10.594], [8.66, 4.239, 11.373], [9.973, 4.476, 5.996], [5.081, 2.207, 15.582], [5.809, -0.626, 13.015], [5.882, 6.712, 7.54], [10.307, 2.395, 15.562], [4.319, 1.635, 12.409], [7.25, 10.154, 10.32], [1.796, 0.036, 7.844], [5.55, 1.588, 6.423], [4.544, 6.226, 8.298], [1.057, 8.365, 13.666], [3.195, 3.532, 8.39], [9.261, 6.533, 9.957], [3.809, 5.753, 13.531], [10.043, 6.172, 12.571], [9.714, 3.947, 15.662], [1.057, 1.199, 8.738], [6.973, 10.341, 8.75], [4.412, 6.795, 5.414], [4.245, 4.676, 7.916], [9.366, 8.758, 5.562], [4.045, 2.17, 8.499], [5.54, 3.85, 10.656], [7.913, 9.271, 6.142], [8.308, 4.665, 6.318], [7.144, 5.593, 5.515], [2.264, 9.379, 8.889], [2.443, 5.155, 14.177], [2.872, 6.86, 6.134], [5.365, 10.351, 8.392], [4.563, 6.224, 9.923], [7.734, 9.245, 7.791], [4.186, 9.863, 10.914], [6.051, 6.814, 5.929], [0.13, 2.549, 10.761], [7.751, 3.126, 6.292], [8.447, 0.177, 11.33], [3.654, 7.314, 13.057], [2.059, 8.419, 11.317], [7.436, 6.419, 12.109], [1.903, 3.441, 7.378], [6.478, 2.014, 14.731], [0.908, 4.65, 6.855], [3.723, 4.879, 12.107], [4.448, 0.04, 12.443], [0.64, 10.018, 6.873], [0.274, 8.526, 6.382], [4.538, 0.976, 7.541], [0.537, 1.1, 10.234], [1.712, 7.989, 5.744], [8.243, 1.758, 11.736], [2.37, 4.266, 19.457], [3.707, 6.039, 21.266], [11.632, 2.482, 18.949], [11.68, 2.544, 21.06], [7.265, 7.817, 19.23], [3.708, 9.54, 21.269], [6.366, 2.624, 18.893], [6.34, 5.924, 18.922], [10.462, 2.287, 17.272], [11.375, 6.057, 18.939], [4.083, 3.066, 14.684], [5.174, 9.538, 22.666], [7.838, 0.796, 21.565], [8.953, 2.547, 21.267], [6.426, 6.045, 21.082], [7.838, 7.793, 21.565], [5.105, 4.226, 19.255], [6.469, 0.792, 23.039], [10.362, 4.244, 18.974], [9.284, 4.296, 23.083], [11.343, 9.491, 18.972], [7.642, 4.35, 19.382], [9.213, 1.165, 15.546], [8.951, 9.545, 21.27], [4.677, 9.113, 18.008], [5.174, 2.538, 22.667], [10.43, 2.544, 22.647], [11.723, 7.794, 23.014], [9.282, 0.796, 23.082], [11.679, 6.043, 21.06], [5.173, 6.039, 22.664], [6.425, 9.544, 21.083], [10.154, 2.914, 13.266], [3.591, 0.537, 17.777], [4.026, 7.788, 23.083], [10.012, 9.538, 17.384], [4.026, 4.289, 23.082], [6.469, 7.79, 23.04], [2.594, 0.789, 21.548], [10.192, 7.761, 19.159], [3.249, 7.676, 17.391], [2.594, 4.289, 21.545], [5.162, 0.961, 18.983], [4.025, 0.788, 23.088], [8.963, 4.378, 17.529], [10.43, 6.043, 22.647], [3.66, 4.332, 17.85], [7.866, 2.601, 17.542], [11.724, 4.29, 23.015], [2.277, 7.74, 19.311], [11.721, 0.793, 23.015], [6.469, 4.292, 23.041], [4.751, 6.248, 17.735], [6.426, 2.546, 21.084], [7.638, 0.815, 19.41], [7.575, 5.921, 17.314], [6.321, 9.705, 18.934], [2.234, 5.771, 17.451], [3.708, 2.537, 21.269], [8.79, 7.839, 17.408], [2.593, 7.79, 21.545], [10.43, 9.543, 22.647], [8.988, 0.811, 17.712], [8.953, 6.044, 21.268], [10.102, 6.196, 17.22], [10.329, 0.805, 19.242], [9.284, 7.793, 23.082], [7.838, 4.294, 21.566], [11.679, 9.543, 21.06], [2.187, 9.636, 17.441], [2.336, 0.743, 19.47], [5.309, 5.491, 14.039], [5.969, 3.436, 12.846], [7.27, 6.49, 14.373], [11.787, 1.915, 15.104], [7.47, 9.804, 17.289], [4.51, 0.726, 16.022], [1.496, 9.992, 15.227], [7.546, 10.213, 14.64], [5.258, 3.047, 17.033], [2.597, 7.678, 15.645], [5.974, 7.992, 11.561], [10.261, 8.314, 11.771], [2.225, 2.873, 13.225], [2.717, 2.481, 17.637], [8.62, 7.951, 15.488], [8.636, 9.746, 12.595], [11.053, 6.389, 14.779]]}, "run_times": ["melt and quench of 2 cells with the learned potential PET-MAD, 64 runs (160 atoms): 2,275 to 6,032 s each on 4 vCPUs (AMD EPYC, Intel Xeon).", "r²SCAN relaxation, 125 runs (160 atoms): 146 to 963 s each on 16 vCPUs (AMD EPYC, Intel Xeon).", "HSE06 single point, 4 runs (160 atoms): 442 to 851 s each on 16 vCPUs (AMD EPYC, Intel Xeon)."]}